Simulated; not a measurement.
{"layers_of": "dmap", "formula": "C5H12NO", "series": "Only the coverage changes.", "abbreviations": {"dmap": "1-dimethylamino-2-propoxide, C5H12NO"}, "face": "Cu(111)", "about": "Part of a network of reactions for the thermal atomic layer deposition of Cu on itself. The slab was cut from the crystal at rev-vdW-DF2's lattice (a = 3.608 Å), and is 6.2 Å thick, with its lowest 50% of atoms held. In rev-vdW-DF2's tests of this slab with Cl, CO and an adatom, a finer k-mesh than the energies' moved an energy of adsorption by up to 0.02 eV (1.4%), a wider cell (where the site was the same) by 0.03 eV (2.2%), and more held layers by 0.04 eV (3.0%), where the percentages are of those energies' mean size.", "method": "Plane-wave PAW DFT in our DFT code. rev-vdW-DF2 made the structures and vibrations, from starts that learned potentials proposed, and r²SCAN+rVV10, optB88-vdW and RPBE are single points on those structures. optB88-vdW is close kin to rev-vdW-DF2, so their agreement shows little. RPBE has no dispersion, so it binds large fragments too weakly, to the slab and to each other. A star marks what is adsorbed. Energies are electronic, with no zero-point energy unless they say so. PET-MAD ran with D3 dispersion. The slab is Cu64, with its lowest 32 atoms held, in a cell of 0.90 nm² by 27.5 Å, with a dipole correction. Its k-mesh is 2×2 shifted for structures and 4×4 shifted for energies, which are extrapolated from a Gaussian smearing of 0.2 eV. Each energy had a search for lower electronic states. rev-vdW-DF2's also tested for a magnet, and the other methods have spin only where it found one. Each layer is the lowest that was found with every copy whole and touching the slab, and with no atom of the slab over about 1.8 Å from its site. It has to repeat with the cell, so an order that doesn't fit is missed. Copies may not come within bonding distance, of about 1.25 single bonds, except by metal, Si or B atoms, or as bare P. Nothing here tests a layer against breaking up, or against a compound of the film. The cell holds only a few copies, and some counts can't pack evenly in it. So where the binding jumps, and by how much, depends on the cell as well as on the ligand. ", "known_errors": ["Against 9 binding energies of H, O and small molecules on Ru, Rh and Ir, derived from measurements, the mean absolute error was 0.33 eV (29% of the mean size) in rev-vdW-DF2, 0.49 (43%) in r²SCAN+rVV10, 0.33 (29%) in optB88-vdW and 0.29 (25%) in RPBE. In rev-vdW-DF2, all of them were too strong. RPBE's error is mostly that of NH₃ and two alkanes, which it binds too weakly or not at all. In rev-vdW-DF2, 7 differences between them of over 0.2 eV (0.61 on average) were 25% off, and 100% had the right sign. So rev-vdW-DF2 missed our pass mark (0.2 eV and 25%, with differences under 50% off and 85% right in sign). Trends between faces are barely tested. No measured case had a halogen, a precursor or a large ligand, or was on Mo or a compound.", "Against the 7 densest layers seen in vacuum on Ru and Rh, the mean absolute error was 0.10 of a layer (17% of the mean size) in rev-vdW-DF2, 0.14 (23%) in r²SCAN+rVV10, 0.10 (17%) in optB88-vdW and 0.08 (14%) in RPBE. Ours end where one more molecule binds by under 30 kT, partly at assumed temperatures, and Cl's and Br's were 56% and 31% too dense in rev-vdW-DF2, though slow sticking may limit the measured ones. Against 2 measured falls of binding with coverage on Ru, the mean absolute error was 0.18 eV (41% of the mean size) in rev-vdW-DF2, 0.15 (34%) in r²SCAN+rVV10, 0.18 (40%) in optB88-vdW and 0.07 (16%) in RPBE. So rev-vdW-DF2 met our pass mark (20% in the layers, and 0.2 eV and 50% in the falls). No measured case was of a large ligand, or on Mo or a compound.", "For 42 random fragments and faces, a search twice as long from another seed differed by 0.010 eV a copy on average over 216 counts (4% of their mean change with coverage), and 0.24 at worst, where no atom of the slab had moved by over 0.8 Å. Where one had, it was 0.037 eV a copy on average over 69 counts (11% of their mean change with coverage), and 0.23 at worst.", "In 54 random cases with no spin in the narrower cells, VASP's r²SCAN+rVV10 gave the changes in a copy's mean energy with coverage within 0.011 eV of this program's on average (2.4% of their mean size), and 0.05 eV at worst."], "search": "At each count the learned potential PET-MAD began 64 to 96 relaxations, of ordered and random arrangements and of changes to the lowest. Another learned potential also ranked the lowest, with short anneals. DFT relaxed up to 4 of each count, and a lower one may exist.", "reaction": "5 CH4(g) + H2O(g) + NH3(g) → dmap* + 6.5 H2(g)", "how_to_read": "A further copy's energy is the mean for those added since the row before. Structures have z from the clean slab's highest atom, and leave out H. Distances between copies leave out H.", "clean_face_in_rev-vdW-DF2": {"sides_Å": [[10.2, 0.0], [-5.1, 8.84]], "repeats_of_its_smallest_cell": 16, "work_function_eV": 5.02, "highest_atoms_Å": "Cu -0.03 1.49 -2.06; Cu -1.30 3.70 -2.06; Cu -2.58 5.91 -2.06; Cu -3.85 8.12 -2.06; Cu 2.52 1.49 -2.06; Cu 1.25 3.70 -2.06; Cu -0.03 5.91 -2.06; Cu -1.30 8.12 -2.06; Cu 5.08 1.49 -2.06; Cu 3.80 3.70 -2.06; Cu 2.52 5.91 -2.06; Cu 1.25 8.12 -2.06; Cu 7.63 1.49 -2.06; Cu 6.35 3.70 -2.06; Cu 5.07 5.91 -2.06; Cu 3.80 8.12 -2.06; Cu 1.24 0.75 0.00; Cu -0.03 2.96 0.00; Cu -1.31 5.17 0.00; Cu -2.58 7.38 0.00; Cu 3.80 0.75 0.00; Cu 2.52 2.96 0.00; Cu 1.24 5.17 0.00; Cu -0.03 7.38 0.00; Cu 6.35 0.75 0.00; Cu 5.07 2.96 0.00; Cu 3.80 5.17 0.00; Cu 2.52 7.38 0.00; Cu 8.90 0.75 0.00; Cu 7.62 2.96 0.00; Cu 6.35 5.17 0.00; Cu 5.07 7.38 0.00"}, "layers": [{"copies": 1, "per_nm²": 1.1, "each_further_copy_eV": {"rev-vdW-DF2": 3.64, "r²SCAN+rVV10": 3.73, "optB88-vdW": 3.44, "RPBE": 6.39, "range": "2.95 eV, 69% of their mean size (0.29 eV without RPBE)", "signs": "agree"}, "in_rev-vdW-DF2": {"copies_by_their_bonds": {"N to 1 Cu; O to 3 Cu": 1}, "bonds_to_the_slab_Å": {"N–Cu": "2.29", "O–Cu": "2.01 to 2.08"}, "mean_bader_charge_e": -0.53, "work_function_eV": 3.65, "largest_move_of_a_slab_atom_Å": 0.2, "structure_Å": "C 4.90 1.30 3.32; C 5.38 -0.01 2.72; O 5.17 -0.01 1.31; C 6.86 -0.22 3.03; N 7.49 -1.44 2.49; C 6.80 -2.65 2.99; C 8.88 -1.48 2.98"}}, {"copies": 2, "per_nm²": 2.2, "each_further_copy_eV": {"rev-vdW-DF2": 4.13, "r²SCAN+rVV10": 4.41, "optB88-vdW": 3.86, "RPBE": 6.63, "range": "2.77 eV, 58% of their mean size (0.55 eV without RPBE)", "signs": "agree"}, "mean_of_all_copies_eV": {"rev-vdW-DF2": 3.89, "r²SCAN+rVV10": 4.07, "optB88-vdW": 3.65, "RPBE": 6.51}, "in_rev-vdW-DF2": {"copies_by_their_bonds": {"O to 3 Cu": 2}, "bonds_to_the_slab_Å": {"O–Cu": "2.02 to 2.08"}, "to_the_nearest_other_copy_Å": "3.86", "mean_bader_charge_e": -0.57, "work_function_eV": 3.39, "largest_move_of_a_slab_atom_Å": 0.19, "structure_Å": "C 6.15 -0.82 3.32; C 5.26 0.28 2.76; O 5.09 0.10 1.35; C 5.87 1.65 3.05; N 5.13 2.83 2.53; C 3.76 2.86 3.06; C 5.84 4.03 3.00; C 1.32 -0.53 3.31; C 0.05 0.14 2.81; O -0.04 0.02 1.38; C -0.01 1.64 3.13; N 0.17 2.00 4.53; C 0.30 3.44 4.66; C -0.90 1.50 5.37"}}, {"copies": 3, "per_nm²": 3.3, "each_further_copy_eV": {"rev-vdW-DF2": 4.55, "r²SCAN+rVV10": 4.81, "optB88-vdW": 4.22, "RPBE": 7.5, "range": "3.28 eV, 62% of their mean size (0.59 eV without RPBE)", "signs": "agree"}, "mean_of_all_copies_eV": {"rev-vdW-DF2": 4.11, "r²SCAN+rVV10": 4.32, "optB88-vdW": 3.84, "RPBE": 6.84}, "in_rev-vdW-DF2": {"copies_by_their_bonds": {"O to 3 Cu": 2, "N to 1 Cu; O to 3 Cu": 1}, "bonds_to_the_slab_Å": {"N–Cu": "2.28", "O–Cu": "2.02 to 2.19"}, "to_the_nearest_other_copy_Å": "3.45 to 3.46", "mean_bader_charge_e": -0.58, "work_function_eV": 3.19, "largest_move_of_a_slab_atom_Å": 0.17, "structure_Å": "C 2.12 5.60 3.34; C 1.14 6.64 2.84; O 1.20 6.70 1.42; C 1.46 8.02 3.43; N 1.39 8.02 4.89; C 2.35 8.91 5.53; C 0.05 8.21 5.40; C -0.99 3.66 3.38; C -0.73 2.27 2.82; O -1.12 2.20 1.45; C 0.76 1.97 3.00; N 1.26 0.70 2.45; C 0.49 -0.44 2.94; C 2.65 0.56 2.91; C 5.78 2.57 2.98; C 5.08 3.91 2.82; O 5.07 4.32 1.45; C 5.74 5.02 3.66; N 6.08 4.63 5.02; C 6.92 5.63 5.66; C 4.89 4.37 5.83"}}, {"copies": 4, "per_nm²": 4.4, "each_further_copy_eV": {"rev-vdW-DF2": 5.11, "r²SCAN+rVV10": 5.46, "optB88-vdW": 4.74, "RPBE": 7.8, "range": "3.06 eV, 53% of their mean size (0.72 eV without RPBE)", "signs": "agree"}, "mean_of_all_copies_eV": {"rev-vdW-DF2": 4.36, "r²SCAN+rVV10": 4.6, "optB88-vdW": 4.07, "RPBE": 7.08}, "in_rev-vdW-DF2": {"copies_by_their_bonds": {"O to 2 Cu": 3, "O to 3 Cu": 1}, "bonds_to_the_slab_Å": {"O–Cu": "2.03 to 2.21"}, "to_the_nearest_other_copy_Å": "3.37", "mean_bader_charge_e": -0.58, "work_function_eV": 3.49, "largest_move_of_a_slab_atom_Å": 0.11, "structure_Å": "C 4.56 3.35 2.73; C 3.11 3.79 2.77; O 2.69 4.28 1.49; C 2.93 4.88 3.83; N 3.17 4.39 5.19; C 3.55 5.45 6.11; C 2.06 3.63 5.73; C -0.51 3.80 2.93; C -2.02 3.88 2.83; O -2.42 4.32 1.52; C -2.56 4.83 3.91; N -2.41 4.30 5.27; C -2.54 5.36 6.26; C -3.37 3.25 5.58; C 2.90 -0.87 2.73; C 4.40 -0.71 2.78; O 4.88 -0.16 1.55; C 4.77 0.20 3.96; N 4.51 -0.43 5.26; C 4.45 0.55 6.33; C 5.49 -1.46 5.58; C -2.02 -0.73 2.91; C -0.52 -0.52 2.83; O -0.15 -0.07 1.52; C -0.07 0.49 3.92; N -0.22 -0.09 5.26; C -1.27 0.56 6.04; C 1.00 -0.12 6.04"}}, {"copies": 5, "per_nm²": 5.5, "mean_of_all_copies_eV": {"rev-vdW-DF2": 5.37, "r²SCAN+rVV10": 5.64, "optB88-vdW": 5.07, "RPBE": 8.54}, "in_rev-vdW-DF2": {"copies_by_their_bonds": {"O to 2 Cu": 2, "O to 3 Cu": 1, "N to 1 Cu; O to 3 Cu": 1, "O to 1 Cu": 1}, "bonds_to_the_slab_Å": {"N–Cu": "2.08", "O–Cu": "1.94 to 2.21"}, "to_the_nearest_other_copy_Å": "2.82 to 3.04", "mean_bader_charge_e": -0.56, "work_function_eV": 3.79, "largest_move_of_a_slab_atom_Å": 1.08, "structure_Å": "C 3.96 4.38 2.95; C 2.63 5.09 2.86; O 2.52 5.72 1.55; C 2.40 6.12 3.98; N 2.22 5.53 5.32; C 2.29 6.52 6.38; C 0.92 4.89 5.47; C 3.10 0.04 2.75; C 2.03 1.06 3.01; O 1.75 1.82 1.82; C 2.22 1.97 4.26; N 3.11 1.58 5.37; C 3.19 2.68 6.33; C 2.68 0.41 6.13; C -1.06 1.43 3.17; C -1.51 2.56 2.31; O -1.30 2.27 0.93; C -0.79 3.82 2.67; N -1.34 5.04 2.06; C -2.69 5.24 2.60; C -0.52 6.16 2.50; C 6.12 0.10 3.32; C 5.70 1.54 3.24; O 5.96 2.01 1.88; C 6.33 2.38 4.45; N 7.03 1.58 5.47; C 8.12 2.26 6.16; C 6.16 1.01 6.48; C 4.98 8.32 5.15; C 5.67 7.25 4.28; O 5.11 7.16 2.99; C 5.60 5.94 5.13; N 6.34 6.11 6.39; C 5.78 5.35 7.49; C 7.77 5.89 6.26"}}], "denser_layers": "The search stopped once further copies bound over 3.5 eV more weakly than a lone one on PET-MAD. Beyond 4 in the cell further copies bind over 3.5 eV more weakly than a lone one in rev-vdW-DF2, so those rows are forced packings. A real layer may saturate well before that, or take up more by rebuilding the face further.", "lower_structures": ["In rev-vdW-DF2, with 5 in the cell, a start in which one of the slab's atoms left its site ended 1.19 eV a cell lower, so that layer is at best metastable."], "whether_the_methods_agree_on_further_copies": {"margin_eV": 0.05, "on_each_member's_sign": {"agree": 4, "disagree": 0}, "on_each_pair's_order": {"agree": 6, "disagree": 0}}, "doubts": ["Some of these results are doubtful; see the notes after them."], "notes_on_the_results": {"doubts": ["With 5 in the cell, atoms of the slab move by up to 1.1 Å, which the listed structures don't show. So those energies include a lifting of atoms or a rebuilding of the face, which wasn't searched for itself. They can lie several eV a cell above the lowest, so no further copy's energy is listed between such a row and the next."]}, "run_times": ["a search for a fragment's layers with the learned potential PET-MAD (159 atoms): 4,241 s on 16 vCPUs (Intel Xeon).", "anneals by molecular dynamics, and relaxations with a learned potential, and not DFT, 5 runs (83 to 159 atoms): 109 to 152 s each on one shared H100.", "relaxations with a learned potential, and not DFT, 5 runs (83 to 159 atoms): 2 to 3 s each on one shared H100.", "rev-vdW-DF2 relaxation of a slab in our DFT code, 22 runs (64 to 159 atoms): 33 to 1,391 s each on 16 vCPUs (AMD EPYC, Intel Xeon).", "rev-vdW-DF2 single point on a slab in our DFT code, with a search for lower electronic states, 4 runs (64 to 102 atoms): 21 to 831 s each on 16 vCPUs (AMD EPYC, Intel Xeon).", "r²SCAN+rVV10 single point on a slab in our DFT code, with a search for lower electronic states, 3 runs (64 to 102 atoms): 315 to 835 s each on 16 vCPUs (Intel Xeon).", "optB88-vdW single point on a slab in our DFT code, with a search for lower electronic states, 3 runs (64 to 102 atoms): 60 to 228 s each on 16 vCPUs (AMD EPYC, Intel Xeon).", "RPBE single point on a slab in our DFT code, with a search for lower electronic states, 3 runs (64 to 102 atoms): 80 to 207 s each on 16 vCPUs (AMD EPYC, Intel Xeon).", "rev-vdW-DF2 single point on a slab in our DFT code, with a search for lower electronic states, 3 runs (121 to 159 atoms): 261 to 2,877 s each on 32 vCPUs (AMD EPYC, Intel Xeon).", "r²SCAN+rVV10 single point on a slab in our DFT code, with a search for lower electronic states, 3 runs (121 to 159 atoms): 133 to 277 s each on 32 vCPUs (AMD EPYC, Intel Xeon).", "optB88-vdW single point on a slab in our DFT code, with a search for lower electronic states, 3 runs (121 to 159 atoms): 56 to 96 s each on 32 vCPUs (AMD EPYC, Intel Xeon).", "RPBE single point on a slab in our DFT code, with a search for lower electronic states, 3 runs (121 to 159 atoms): 46 to 53 s each on 32 vCPUs (AMD EPYC)."]}